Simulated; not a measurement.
{"formula": "HgP2", "space_group": "Pna2_1", "property": "point defect", "of": {"defect": "Hg vacancy"}, "method": {"name": "r²SCAN supercell at one k-point, searched from several starting structures in PBEsol, corrected for its size, and set against HSE06's band edges", "program": "VASP 6.6.1, with our DFT code for the band edges and the permittivity, and pydefect 0.10.1 for the correction", "known_error": "This sort of defect wasn't checked systematically, but donors' levels deeper than 0.1 eV were 0.4 eV from measured ones on average, and anion vacancies' 0.6 eV; formation energies were 0.5 eV off for Schottky and Frenkel pairs, nearly all in halides, and a like calculation of neutral oxygen vacancies was 0.8 eV off."}, "notes": ["Charges from +2 to −2 were calculated, in a supercell of 48 atoms whose images lie 10.9 Å apart. There, at one mean-value k-point, away from Γ, VASP relaxed 16 defect structures with PBEsol, and then, with r²SCAN, the best at each charge that the defect held. A relaxation stops, often at its first step in the second functional, once it is predicted to gain under 4 meV more in the first or 8 meV in the second, and that gain is counted. One that runs out of steps may have up to 50 meV left. The size correction (after Kumagai and Oba) uses a static permittivity of 14.2 to 16.3 by axis.", "Two or more of the vacancy's holes can bond the anions around it in many ways, and the search began from few of those. In our tests on cations' vacancies a wider one lowered some states by over 1 eV, and changed the stable charges of 25 of 38, mostly by adding a positive one low in the gap. So at the charges that hold that many holes the energy may be too high, and a stable charge or a level may be missing or wrong.", "The remaining notes are on the crystal's structure and ground state.", "The gap in r²SCAN is typically 20 to 30% too narrow, by our tests."], "caution": "Some of these results are doubtful; see the notes after them.", "structure": {"cell": {"a": 9.863, "b": 5.447, "c": 5.154}, "sites": [["Hg", "4a", 0.1582, 0.1092, 0], ["P", "4a", 0.0082, 0.7289, 0.1547], ["P", "4a", 0.1195, 0.437, 0.3492]], "relaxed_in": "r²SCAN", "starting_structure": "a calculated one from the Open Quantum Materials Database"}, "values": {"host_band_gap_eV": 1.92, "stable_charges": [0, -1, -2], "further_charges_may_be_stable": true, "transition_levels": [{"charges": "0/-1", "above_valence_band_eV": 0.12, "below_conduction_band_eV": 1.8, "kind": "probably a shallow acceptor"}, {"charges": "-1/-2", "above_valence_band_eV": 0.24, "below_conduction_band_eV": 1.68}], "formation_energy_with_fermi_level_at_valence_band_top_eV": {"+2": 2.85, "0": 2.5, "-1": 2.62, "-2": 2.85}, "formation_energy_with_fermi_level_in_mid_gap_eV": 0.93, "growth_for_these_energies": {"favours_the_defect": "most", "chemical_potentials_from_elements_at_0_K_eV": {"Hg": -0.03}, "in_equilibrium_with": ["elemental P"]}, "opposite_growth": {"chemical_potentials_from_elements_at_0_K_eV": {"Hg": 0.0}, "in_equilibrium_with": ["elemental Hg"], "adds_to_formation_energy_eV": 0.03}, "unpaired_electrons": {"0": 0, "-1": 1, "-2": 0}}, "ground_state": {"method": "r²SCAN", "program": "our DFT code", "energy_above_hull_meV_per_atom": 0, "magnetic_order": "none"}, "notes_on_the_results": {"notes": ["Aligned by the mean electrostatic potential, HSE06's valence-band top lies 0.25 eV below r²SCAN's, and its conduction-band bottom 0.20 eV above r²SCAN's, whose gap is 1.46 eV with the supercell's settings. These values leave out spin–orbit coupling, which widens the ground state's gap by 0.02 eV. Unless it is said below, a deep level stays put while those edges move, so its depth changes by that edge's shift.", "At a charge of 0 and −1 the hole has a wide orbital made of the band's own states, so that hole's energy is counted from the valence-band top, and moves with it from r²SCAN to HSE06.", "At a charge of 0, its 4 nearest P (at first 2.51 to 2.67 Å away) move by up to 0.3 Å outwards and 0.2 Å inwards. At a charge of −1, with one unpaired electron and 50% of the atoms' spin on two P, its 4 nearest P (at first 2.51 to 2.67 Å away) move by up to 0.2 Å inwards. At a charge of −2, its 4 nearest P (at first 2.51 to 2.67 Å away) move about 0.2 Å inwards.", "At a charge of +2 it or the atoms near it can rearrange, but the best such structure that was found misses being stable by 0.35 eV where it comes nearest: its 4 nearest P (at first 2.51 to 2.67 Å away) move by up to 0.3 Å outwards and 0.4 Å inwards.", "The following capture's numbers are only for information, and aren't settled, since a carrier has a wide orbital, which so small a cell confines. At a charge of −1 the defect can capture an electron from the conduction-band bottom, which frees 1.68 eV. The atoms then move, by 4.8 amu^½ Å in mass-weighted distance, and give 0.30 eV to phonons, so the emission peaks at 1.38 eV. Of that relaxation, 0.06 eV is the correction for the cell's size, mostly for the ions' polarisation beyond it. The motion and its forces are only those within the cell. By the forces that set off that motion, the phonons' mean energy is 28 meV, and so the Huang–Rhys factor is 11. That makes the band 0.22 eV wide at half its height in the cold, and 0.31 eV at 300 K. The two states' parabolas cross 1.6 eV up, which is the classical barrier to capture without light. Any error in HSE06's gap passes into these energies.", "With the Fermi level at the valence-band top, the formation energy is 2.53 eV at a charge of +1. By these runs that charge is never stable, and in a larger cell the defect may not keep it.", "With the Fermi level less than 0.49 eV below the conduction-band bottom its energy is below zero, so it would form until it had pushed the Fermi level back.", "The level (0/−1) is probably shallow, since nearly all of its depth is the correction for the cell's size. The charge −1 is stable by only 0.06 eV, which is within this method's error, so it may not be stable at all."]}, "run_times": {"this_property": ["Our DFT code, r²SCAN single point (12 atoms, 36 k-points): 10 s on 4 vCPUs (AMD EPYC).", "Our DFT code, HSE06 single point with band energies (12 atoms, 64 k-points, bands at 4 k-points): 1.9 min on 16 vCPUs (AMD EPYC).", "Our DFT code, r²SCAN single point with band energies (12 atoms, 64 k-points, bands at 4 k-points): 13 s on 4 vCPUs (AMD EPYC).", "Our DFT code, r²SCAN DFPT Γ-point phonons, permittivity and Born charges with their ground state (12 atoms, 72 k-points, 196-point k-mesh for the density and further k-points of its own for the field's response): 87 s on 16 vCPUs (AMD EPYC).", "pydefect, finite-size charge corrections, 18 runs: 2 to 3 s each on 4 vCPUs (Intel Xeon), summing to 38 s.", "Its runs, timed or not, include those on the perfect crystal, and any on an element, but not those behind its hull of competing phases."]}}